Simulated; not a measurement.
{"formula": "LiB5O7(OH)2", "space_group": "P2_1/c", "property": "electric field gradients and quadrupole couplings", "method": {"name": "r²SCAN", "program": "dft", "known_error": "In our tests on 74 crystals, 83 quadrupole couplings of various elements lay typically 10% from the measured ones, and within 25% four times in five, though small ones can be far off."}, "notes": ["The gradients are for atoms at rest. Vzz is the tensor's principal value of largest size. A coupling is the size of eQVzz/h, for the isotope's tabulated quadrupole moment Q (Stone, IAEA, INDC(NDS)-0833, 2021). A site's number counts its element's sites in the structure's order.", "Our tests had no ²H. Where water or a CH₃, NH₃ or NH₄ group turns, a measured coupling is an average, and can be far smaller.", "The remaining notes are on the crystal's structure and ground state.", "The gap in r²SCAN is typically 20 to 30% too narrow, by our tests."], "caution": "Some of these results are doubtful; see the notes after them.", "values": {"sites": {"Li": {"Vzz_1e21_V_per_m2": -0.021, "asymmetry": 0.82, "isotope": "7Li", "quadrupole_coupling_size_MHz": 0.02, "highest_NQR_line_MHz": 0.011}, "H1": {"Vzz_1e21_V_per_m2": 3.51, "asymmetry": 0.07, "isotope": "2H", "quadrupole_coupling_size_MHz": 0.243, "highest_NQR_line_MHz": 0.186}, "H2": {"Vzz_1e21_V_per_m2": 3.06, "asymmetry": 0.11, "isotope": "2H", "quadrupole_coupling_size_MHz": 0.212, "highest_NQR_line_MHz": 0.165}, "B1": {"Vzz_1e21_V_per_m2": 2.55, "asymmetry": 0.18, "Vzz_axis": "at 90° to its shortest bond (to O)", "isotope": "11B", "quadrupole_coupling_size_MHz": 2.5, "highest_NQR_line_MHz": 1.26}, "B2": {"Vzz_1e21_V_per_m2": 2.52, "asymmetry": 0.15, "Vzz_axis": "at 89° to its shortest bond (to O)", "isotope": "11B", "quadrupole_coupling_size_MHz": 2.47, "highest_NQR_line_MHz": 1.24}, "B3": {"Vzz_1e21_V_per_m2": 2.58, "asymmetry": 0.02, "Vzz_axis": "at 89° to its shortest bond (to O)", "isotope": "11B", "quadrupole_coupling_size_MHz": 2.53, "highest_NQR_line_MHz": 1.27}, "B4": {"Vzz_1e21_V_per_m2": -0.42, "asymmetry": 0.43, "Vzz_axis": "at 20° to its shortest bond (to O)", "isotope": "11B", "quadrupole_coupling_size_MHz": 0.415, "highest_NQR_line_MHz": 0.214}, "B5": {"Vzz_1e21_V_per_m2": 2.55, "asymmetry": 0.2, "Vzz_axis": "at 89° to its shortest bond (to O)", "isotope": "11B", "quadrupole_coupling_size_MHz": 2.51, "highest_NQR_line_MHz": 1.26}, "O1": {"Vzz_1e21_V_per_m2": 7.79, "asymmetry": 0.28, "isotope": "17O", "quadrupole_coupling_size_MHz": 4.82, "highest_NQR_line_MHz": 1.42}, "O2": {"Vzz_1e21_V_per_m2": 8.13, "asymmetry": 0.21, "isotope": "17O", "quadrupole_coupling_size_MHz": 5.03, "highest_NQR_line_MHz": 1.5}, "O3": {"Vzz_1e21_V_per_m2": 9.74, "asymmetry": 0.64, "isotope": "17O", "quadrupole_coupling_size_MHz": 6.03, "highest_NQR_line_MHz": 1.69}, "O4": {"Vzz_1e21_V_per_m2": 8.22, "asymmetry": 0.26, "isotope": "17O", "quadrupole_coupling_size_MHz": 5.09, "highest_NQR_line_MHz": 1.51}, "O5": {"Vzz_1e21_V_per_m2": 10.5, "asymmetry": 0.42, "isotope": "17O", "quadrupole_coupling_size_MHz": 6.49, "highest_NQR_line_MHz": 1.88}, "O6": {"Vzz_1e21_V_per_m2": 9.72, "asymmetry": 0.57, "isotope": "17O", "quadrupole_coupling_size_MHz": 6.01, "highest_NQR_line_MHz": 1.71}, "O7": {"Vzz_1e21_V_per_m2": 8.2, "asymmetry": 0.34, "isotope": "17O", "quadrupole_coupling_size_MHz": 5.08, "highest_NQR_line_MHz": 1.49}, "O8": {"Vzz_1e21_V_per_m2": 7.76, "asymmetry": 0.52, "isotope": "17O", "quadrupole_coupling_size_MHz": 4.8, "highest_NQR_line_MHz": 1.37}, "O9": {"Vzz_1e21_V_per_m2": 8.46, "asymmetry": 0.24, "isotope": "17O", "quadrupole_coupling_size_MHz": 5.24, "highest_NQR_line_MHz": 1.55}}}, "structure": {"cell": {"a": 5.507, "b": 9.065, "c": 13.578, "beta": 91.92}, "sites": [["Li", "4e", 0.0255, 0.0913, 0.1977], ["H", "4e", 0.1598, 0.7403, 0.9225], ["H", "4e", 0.3802, -0.003, 0.0819], ["B", "4e", 0.0153, 0.1674, 0.3991], ["B", "4e", 0.2204, 0.1394, 0.9905], ["B", "4e", 0.265, 0.0379, 0.657], ["B", "4e", 0.3157, 0.1761, 0.8144], ["B", "4e", 0.4015, 0.7011, 0.8192], ["O", "4e", 0.0397, 0.2443, 0.9822], ["O", "4e", 0.149, 0.1948, 0.3192], ["O", "4e", 0.1479, 0.5565, 0.0935], ["O", "4e", 0.1948, 0.0616, 0.7511], ["O", "4e", 0.2003, 0.7328, 0.3553], ["O", "4e", 0.2419, 0.0665, 0.0791], ["O", "4e", 0.3622, 0.1109, 0.9133], ["O", "4e", 0.459, 0.112, 0.6194], ["O", "4e", 0.4565, 0.7237, 0.7242]], "relaxed_in": "r²SCAN", "starting_structure": "a measured one from the Crystallography Open Database"}, "ground_state": {"method": "r²SCAN", "program": "dft", "energy_above_hull_meV_per_atom": 0, "magnetic_order": "none"}, "notes_on_the_results": {"notes": ["By Löwdin's projections, B1's p orbital along the axis of Vzz holds 0.49 electrons, and the two across it 0.61 each on average; B3's p orbital along the axis of Vzz holds 0.50 electrons, and the two across it 0.61 each on average; B5's p orbital along the axis of Vzz holds 0.52 electrons, and the two across it 0.60 each on average. These counts move charge from anions to cations, so they compare only between sites with like neighbours, and to about 0.03 electron. In our tests an imbalance of under 0.2 electron followed the gradient poorly.", "Where the asymmetry is near 1, Vzz's sign and axis say little."]}, "run_times": {"this_property": ["r²SCAN single point with electric field gradients (68 atoms, 60 k-points): 21 s on 16 vCPUs (AMD EPYC).", "r²SCAN single point (68 atoms, 60 k-points): 34 s on 16 vCPUs (AMD EPYC).", "Together these used 15 vCPU-minutes."]}}